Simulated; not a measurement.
{"formula": "Co4Rh3Ir2", "space_group": "C2/m", "property": "electric field gradients and quadrupole couplings", "method": {"name": "r²SCAN", "program": "dft", "known_error": "These runs use the DFT code's usual PAW data, as the ground state did."}, "notes": ["The gradients are for atoms at rest. Vzz is the tensor's principal value of largest size. A coupling is the size of eQVzz/h, for the isotope's tabulated quadrupole moment Q (Stone, IAEA, INDC(NDS)-0833, 2021). A site's number counts its element's sites in the structure's order.", "Spin–orbit coupling is left out, which can move the gradients at and beside Ir. In our tests it moved some heavy elements' by next to nothing, and Bi's in Bi₂Se₃ by over half.", "The gradients are those of the magnetic state, whose order, uneven filling of the orbitals or slight distortion can give a site a gradient or an asymmetry that the structure's symmetry forbids. Where it makes a site's atoms differ, the largest is given. An NQR line leaves out the hyperfine field of that order, which would split it.", "The remaining notes are on the crystal's structure and ground state.", "r²SCAN puts the magnetic metals Cr, Fe and Co too low in energy beside many of their compounds, so one that has been made can seem unstable, most of all where that element is among its competing phases.", "The magnetic orders were compared without spin–orbit coupling, which is strong on Rh, and can change which is lowest.", "r²SCAN can give a metal moments that are too large, or that the real one lacks, and can choose the wrong order."], "caution": "Some of these results are doubtful; see the notes after them.", "values": {"sites": {"Co1": {"Vzz_1e21_V_per_m2": -1.21, "asymmetry": 0.24, "isotope": "59Co", "quadrupole_coupling_size_MHz": 12.3, "highest_NQR_line_MHz": 2.62}, "Co2": {"Vzz_1e21_V_per_m2": -0.85, "asymmetry": 0.11, "isotope": "59Co", "quadrupole_coupling_size_MHz": 8.64, "highest_NQR_line_MHz": 1.85}, "Rh1": {"Vzz_1e21_V_per_m2": 2.23, "asymmetry": 0.38}, "Rh2": {"Vzz_1e21_V_per_m2": 0.84, "asymmetry": 0.23}, "Ir": {"Vzz_1e21_V_per_m2": 4.78, "asymmetry": 0.19, "Vzz_axis": "at 39° to its shortest bond (to Co)", "isotope": "191Ir", "quadrupole_coupling_size_MHz": 94.4, "highest_NQR_line_MHz": 47.5}}}, "structure": {"cell": {"a": 13.717, "b": 2.663, "c": 7.003, "beta": 115.71}, "sites": [["Co", "4i", 0.1864, 0, 0.3417], ["Co", "4i", 0.4801, 0, 0.6657], ["Rh", "2a", 0, 0, 0], ["Rh", "4i", 0.142, 0, 0.653], ["Ir", "4i", 0.3319, 0, 0.992]], "relaxed_in": "r²SCAN", "starting_structure": "a calculated one from the Alexandria database"}, "ground_state": {"method": "r²SCAN", "program": "dft", "energy_above_hull_meV_per_atom": 43, "magnetic_order": "antiferromagnetic"}, "notes_on_the_results": {"notes": ["At Ir, a coarser mesh of k-points changes the gradient by 6%.", "By Löwdin's projections in the DFT code, Ir's d orbitals hold 7.93 electrons, and dxy + dx²−y² − (dxz + dyz)/2 − dz² is −0.12, with z along the axis of Vzz. These counts move charge from anions to cations, so they compare only between sites with like neighbours, and to about 0.03 electron. A positive imbalance makes Vzz more positive, but uneven p orbitals, which aren't counted, often outweigh it.", "The gradient at Ir is less sure than the known error says.", "At Co1, Co2, Rh1 and Rh2, a coarser mesh of k-points may change the gradient by up to a quarter, or by 0.04 × 10²¹ V/m² where it is small."]}, "run_times": {"this_property": ["r²SCAN single point with electric field gradients (18 atoms, 900 k-points, spin-polarised): 6.0 min on 16 vCPUs (Intel Xeon).", "r²SCAN single point with electric field gradients on a coarser k-mesh as a check, 3 runs (18 atoms, 441 k-points, spin-polarised): 3.7 to 6.0 min each on 16 vCPUs (Intel Xeon), summing to 14 min.", "r²SCAN search for the lowest filling of the orbitals with electric field gradients on a coarser k-mesh as a check (18 atoms, 441 k-points, spin-polarised): 35 min on 16 vCPUs (Intel Xeon).", "r²SCAN single point (18 atoms, 480 k-points, spin-polarised): 97 s on 16 vCPUs (AMD EPYC).", "Together these used 15 vCPU-hours."]}}